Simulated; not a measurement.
{"fragment": "SiBr", "formula": "SiBr", "face": "NbSi₂(10-12)", "about": "Part of a network of reactions for the thermal atomic layer deposition of NbSi2 on itself. The slab was cut from the crystal at rev-vdW-DF2's lattice (a = 4.810, c = 6.607 Å), and is 7.6 Å thick, with its lowest 52% of atoms held and Si outermost. In rev-vdW-DF2 it had the lowest surface energy, by only 1 to 3%, of 24 endings of 6 low-index faces that aren't polar, each in its smallest cell, at chemical potentials midway between those of the film's equilibria with its two neighbouring solids. In rev-vdW-DF2's tests of this slab with Cl, CO and an adatom, a finer k-mesh than the energies' moved an energy of adsorption by up to 0.006 eV (0.5%), a wider cell (where the site was the same) by 0.01 eV (1.0%), and more held layers by 0.03 eV (2.5%), where the percentages are of those energies' mean size.", "method": "Plane-wave PAW DFT. rev-vdW-DF2 made the structures and vibrations, from starts that learned potentials proposed, and r²SCAN+rVV10, optB88-vdW and RPBE are single points on those structures. optB88-vdW is close kin to rev-vdW-DF2, so their agreement shows little, and RPBE has no dispersion, so it binds large fragments too weakly. A star marks what is adsorbed. Each fragment is alone in its cell on a clean face, where a film that grows is crowded and rough. Energies are electronic, with no zero-point energy unless they say so. The slab is Nb27Si60, with its lowest 45 atoms held, in a cell of 1.53 nm² by 25 Å, with a dipole correction. Its k-mesh is 2×2 shifted for structures and 3×3 shifted for energies, which are extrapolated from a Gaussian smearing of 0.2 eV. Each energy had a search for lower electronic states. rev-vdW-DF2's also tested for a magnet, and the other methods have spin only where it found one. Free molecules and solids were relaxed in rev-vdW-DF2 too, in cells and meshes of their own, and each method has one cutoff for them and the slab. Atoms count as bonded within 1.22 times the sum of their covalent radii plus 0.1 Å, and hollows of different stacking aren't told apart. Wavenumbers are with the slab held still, so by the reduced mass the stretch of a bond to one of its atoms is too low, by up to about half where that atom is much the lighter.", "search": "The learned potential PET-MAD relaxed 40 starts, which were made by docking it at random sites. It then tried 16 changes to the lowest. Another learned potential relaxed 48 more starts. DFT relaxed 2 of the proposed structures.", "known_errors": ["Against 9 binding energies of H, O and small molecules on Ru, Rh and Ir, derived from measurements, the mean absolute error was 0.33 eV (29% of the mean size) in rev-vdW-DF2, 0.49 (43%) in r²SCAN+rVV10, 0.33 (29%) in optB88-vdW and 0.29 (25%) in RPBE. In rev-vdW-DF2, all of them were too strong. RPBE's error is mostly that of NH₃ and two alkanes, which it binds too weakly or not at all. In rev-vdW-DF2, 7 differences between them of over 0.2 eV (0.61 on average) were 25% off, and 100% had the right sign. So rev-vdW-DF2 missed our pass mark (0.2 eV and 25%, with differences under 50% off and 85% right in sign). Trends between faces are barely tested. No measured case had a halogen, a precursor or a large ligand, or was on Mo or a compound.", "A random 75 early fragments were searched again, about three times as hard and from another seed. In rev-vdW-DF2 that found a state over 0.1 eV lower (3% of a mean formation energy) in 6 of them, by at most 0.8 eV. The larger ones among them had had about 50 to 65 starts on PET-MAD, where later ones have 112."], "first_starts_that_became_something_else_on_PET-MAD": {"Br* + Si*": 9}, "formation_energy_eV": {"reaction": "SiH4(g) + HBr(g) → SiBr* + 2.5 H2(g)", "rev-vdW-DF2": -1.74, "r²SCAN+rVV10": -1.74, "optB88-vdW": -1.62, "RPBE": -1.21, "range": "0.53 eV, 34% of their mean size (0.12 eV without RPBE)", "signs": "agree"}, "in_rev-vdW-DF2": {"bonded": "Si to 2 Nb and 2 Si", "bonds_to_the_slab_Å": {"Si1–Si(s)": [2.4, 2.42], "Si1–Nb(s)": [2.66, 2.71]}, "own_bonds_Å": {"Si1–Br2": 2.25}, "bader_charge_e": -0.31, "bader_charges_e": {"Si1": 0.33, "Br2": -0.64}, "work_function_eV": {"clean": 4.98, "with_it": 5.05}, "d_band_centre_of_the_bonded_atoms_when_clean_eV": 0.6, "largest_move_of_a_slab_atom_Å": 0.15, "wavenumbers_cm-1": "38 42 123 202 264 432", "poses_and_their_eV_above_it_on_the_structures_mesh": [["Si to 2 Nb and 2 Si", 0.0], ["Si to 2 Nb and 2 Si", 0.05]], "structure_Å": "Si1 0.00 0.00 0.41; Br2 -0.48 -0.12 2.60; Nb(s) -1.78 -0.59 -1.55; Nb(s) 1.21 -1.76 -1.19; Si(s) -0.95 1.96 -0.64; Si(s) 2.14 0.73 -0.41"}, "run_times": ["a search for a fragment's poses with the learned potential PET-MAD (89 atoms): 183 s on 16 vCPUs (AMD EPYC).", "relaxations with a learned potential, and not DFT (89 atoms): 6 s on one shared H100.", "rev-vdW-DF2 relaxation of a slab, 3 runs (87 to 89 atoms): 33 to 223 s each on 16 vCPUs (AMD EPYC, Intel Xeon).", "rev-vdW-DF2 single point on a slab, with a search for lower electronic states, 3 runs (87 to 89 atoms): 16 to 175 s each on 16 vCPUs (AMD EPYC).", "r²SCAN+rVV10 single point on a slab, with a search for lower electronic states, 2 runs (87 to 89 atoms): 89 to 197 s each on 16 vCPUs (AMD EPYC, Intel Xeon).", "optB88-vdW single point on a slab, with a search for lower electronic states, 2 runs (87 to 89 atoms): 48 to 60 s each on 16 vCPUs (AMD EPYC).", "RPBE single point on a slab, with a search for lower electronic states, 2 runs (87 to 89 atoms): 24 to 30 s each on 16 vCPUs (AMD EPYC).", "rev-vdW-DF2 force constants of an adsorbate by finite differences in the DFT code (89 atoms): 133 s on 16 vCPUs (AMD EPYC)."]}